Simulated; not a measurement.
{"formula": "Sr2YAlCr2O7", "space_group": "Ima2", "property": "orbital make-up of the electronic states", "method": {"name": "r²SCAN+U (U = 1 eV on Cr), with Löwdin's projections of the states", "program": "our DFT code", "known_error": "In our tests on eleven compounds of Cr to Ni, VASP's U, which acts on other orbitals than our DFT code's, gave the d states 1 to 9 points more of the valence edge, in one made the lowest empty state another band's, and moved the d states' centre up by up to 0.4 eV and the anion's p down by up to 0.6 in the five where those were compared, while another choice of orbitals often changes a share by 10 to 60% of itself."}, "notes": ["Our DFT code projects the states on free atoms' orbitals, made orthogonal by Löwdin's method, and our own script averages over energy, so counts and shares are approximate.", "A shell's centre is the mean energy of the middle 80% of its filled states, over all its element's atoms, and its marks are the means around their 10% and 90% points. Its count includes its share of the bonds, so a formally empty shell has one too.", "What a shell has below the lowest energy that is counted, as in the 2s bands of N, O and F, is left out, so its count can be short.", "Energies are from the valence-band top, and states are counted down to −12 eV. A shell may have gaps between its marks, so its centre is a mean and needn't be a level. Weight in a distant band can pull a mark far out, and the centre too.", "The U lowers the filled states of the shell that it acts on and raises the empty ones, so these figures depend on its size.", "The shares of the highest filled and the lowest empty state are means over any states that are degenerate with them. Those within 0.3 eV can differ, since a flatter band nearby can outweigh that state.", "The rest of the states lies in shells that aren't named, such as most elements' outer s, or in no orbital, as between the atoms. Most metals' empty p shells aren't projected on, so their neighbours' counts and shares take in part of that weight.", "The empty d shell of Sr is projected on for the shares, and not for the counts.", "The d shells of Sr and Y are wide enough to take in part of the neighbours' states, so their weight in the filled states can be too high.", "The remaining notes are on the crystal's structure and ground state.", "In our tests on oxides, the gap in r²SCAN with a U missed measured ones by 0.5 eV on average, and was about as often too wide as too narrow.", "r²SCAN+U can choose the wrong magnetic order, or give one to a crystal that really has none."], "caution": "The crystal's structure or ground state is in some doubt; see the notes after the results.", "structure": {"cell": {"a": 22.187, "b": 5.613, "c": 5.465}, "sites": [["Sr", "8c", 0.1547, 0.0207, 0], ["Y", "4a", 0, 0, 0.0032], ["Al", "4b", 0.25, 0.5742, 0.9751], ["Cr", "8c", 0.0702, 0.5007, 0.0073], ["O", "4b", 0.25, 0.6625, 0.66], ["O", "8c", 0.0654, 0.2253, 0.2321], ["O", "8c", 0.0694, 0.7236, 0.2848], ["O", "8c", 0.1795, 0.0558, 0.5257]], "relaxed_in": "r²SCAN+U (U = 1 eV on Cr)", "starting_structure": "a calculated one from the Materials Project"}, "values": {"filled_shells": {"Y 4d": {"electrons_per_atom": 1.3, "centre_eV": -4.04, "lower_mark_eV": -5.8, "upper_mark_eV": -0.8}, "Al 3p": {"electrons_per_atom": 0.7, "centre_eV": -4.61, "lower_mark_eV": -6.2, "upper_mark_eV": -2.9}, "Cr 3d": {"electrons_per_atom": 4.4, "centre_eV": -1.77, "lower_mark_eV": -5.2, "upper_mark_eV": -0.3}, "O 2p": {"electrons_per_atom": 5.2, "centre_eV": -3.89, "lower_mark_eV": -5.7, "upper_mark_eV": -2.2}}, "shares_within_0.3_eV_of_the_valence_band_top_percent": {"Cr 3d": 66, "O 2p": 22, "Y 4d": 2, "Sr 4d": 1, "the rest": 10}, "shares_within_0.3_eV_of_the_conduction_band_bottom_percent": {"Cr 3d": 41, "Y 4d": 25, "O 2p": 8, "Sr 4d": 4, "Al 3p": 2, "the rest": 21}, "shares_of_the_highest_filled_state_percent": {"Cr 3d": 60, "O 2p": 26, "Y 4d": 2, "Sr 4d": 1, "the rest": 11}, "shares_of_the_lowest_empty_state_percent": {"Cr 3d": 36, "Y 4d": 22, "O 2p": 7, "Sr 4d": 3, "Al 3p": 1, "the rest": 30}}, "ground_state": {"method": "r²SCAN+U", "program": "our DFT code", "energy_above_hull_meV_per_atom": 50, "magnetic_order": "antiferromagnetic"}, "notes_on_the_results": {"notes": ["The remaining notes are on the crystal's structure and ground state.", "The lowest calculated mixture of competing phases rests on the fitted energy of Cr, with which that metal's compounds are usually off by 0.1 eV for each of its atoms, and seldom by over 0.3. Alloys and other metal-rich compounds of Cr are left out in r²SCAN+U, and one of them might lower the mixture."]}, "run_times": {"this_property": ["Our DFT code, r²SCAN+U single point with density of states, 2 runs (26 atoms, 5×5×5 k-mesh, 11×11×11 k-mesh for the density of states, spin-polarised): 7.6 to 9.3 min each on 16 vCPUs (AMD EPYC).", "Of these, the runs added for the analysis of the shells (methods run: r²SCAN+U) used 2.5 vCPU-hours.", "Of these, the runs added for the analysis of the band edges (methods run: r²SCAN+U) used 2.0 vCPU-hours.", "A calculation may also rest on runs that weren't added for it."]}}